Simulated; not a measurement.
{"formula": "SrCaHf2O6", "space_group": "Pmc2_1", "property": "piezoelectric response", "method": {"name": "r²SCAN, from the Berry phases and stresses of strained cells, the Born charges and the vibrations at Γ, at 0 K", "program": "dft", "known_error": "In our tests of r²SCAN on three crystals like wurtzite, d₃₃ was 2 to 20% from the measured one, and a soft crystal's coefficients, or those whose electrons' and atoms' parts largely cancel, can be much further off."}, "notes": ["The coefficients are the independent ones of one domain, in Voigt's notation, with x along a and y in the plane of a and b. e is for a held strain, and d for a free crystal. Both change sign in the inverted crystal.", "The values leave out spin–orbit coupling.", "The remaining notes are on the crystal's structure and ground state.", "The gap in r²SCAN is typically 20 to 30% too narrow, by our tests."], "caution": "Some of these results are doubtful; see the notes after them.", "values": {"largest_longitudinal_e_C_per_m2": 0.22, "largest_longitudinal_d_pC_per_N": 1.0, "largest_shear_d_pC_per_N": 2.5, "size_of_hydrostatic_d_pC_per_N": 0.1, "largest_longitudinal_g_mV_m_per_N": 3.6, "largest_thickness_coupling_k2_percent": 0.1, "largest_shear_thickness_coupling_k2_percent": 0.3, "largest_clamped_film_e31f_C_per_m2": 0.3, "largest_harvesting_figure_GPa": 0.39, "e_C_per_m2": {"e15": -0.18, "e24": -0.26, "e31": -0.25, "e32": 0.09, "e33": 0.1}, "d_pC_per_N": {"d15": -1.8, "d24": -2.5, "d31": -1.1, "d32": 0.5, "d33": 0.5}, "elastic_constants_GPa": {"C11": 310, "C12": 95.0, "C13": 93.4, "C22": 281, "C23": 120, "C33": 298, "C44": 106, "C55": 101, "C66": 91.5}}, "structure": {"cell": {"a": 8.074, "b": 5.661, "c": 5.77}, "sites": [["Sr", "2a", 0, 0.2396, 0], ["Ca", "2b", 0.5, 0.2573, 0.0815], ["Hf", "4c", 0.2549, 0.2489, 0.5367], ["O", "2a", 0, 0.3242, 0.5529], ["O", "2b", 0.5, 0.1512, 0.4994], ["O", "4c", 0.2118, 0.0429, 0.244], ["O", "4c", 0.3031, 0.4548, 0.8301]], "relaxed_in": "r²SCAN", "starting_structure": "a calculated one from the Alexandria database"}, "ground_state": {"method": "r²SCAN", "program": "dft", "energy_above_hull_meV_per_atom": 10, "magnetic_order": "none"}, "notes_on_the_results": {"notes": ["The longitudinal e is largest in size along (x, y, z) = (0.84, 0.00, 0.54), at −0.22 C/m². Of that, +0.03 comes from the electrons with the atoms held, and −0.25 from the atoms' shifts, to which the vibration at 226 cm⁻¹ (76% O and 17% Hf, by kinetic energy) gives −0.15.", "A plate's most nearly longitudinal thickness vibration has a coupling k² of up to 0.1%, with the plate's normal along (x, y, z) = (0.83, 0.00, 0.56). Along it, the static permittivity with the cell held is 31.6, and the stiffness against stretching is 303 GPa. A shear thickness vibration's k² is up to 0.3%, with the normal along b. Its motion is along (x, y, z) = (0.00, 0.00, 1.00), with an e of 0.26 C/m² in size and a stiffness at zero field of 106 GPa. The static permittivity along that normal is 26.2.", "In a film that its substrate holds in the plane, the transverse coefficient e₃₁,f, which is the charge on its faces for a stretch in the plane, is up to 0.30 C/m² in size, with the film's normal along (x, y, z) = (0.00, 0.79, 0.62). With that normal, e₃₁,f is +0.30 C/m² for a stretch along (x, y, z) = (0.00, −0.62, 0.79), against −0.11 for one across that. Of the +0.30, 0.00 comes from the electrons with the atoms held, and +0.30 from the atoms' shifts, to which the vibration at 163 cm⁻¹ (51% Ca and 41% O, by kinetic energy) gives +0.47. The harvesting figure e₃₁,f²/ε is up to 0.39 GPa, with the normal along (x, y, z) = (0.00, 0.79, 0.61), where the film's relative permittivity is 26.5.", "In size, the largest longitudinal d is 1.0 pC/N, along (x, y, z) = (0.85, 0.00, 0.53). The largest voltage coefficient g of a plate with electrodes on its faces, which is d over the free crystal's permittivity, both along its normal, is 3.6 mV m/N, along (x, y, z) = (0.83, 0.00, 0.56). The largest shear coefficient of any cut is 2.5 pC/N in size, with the field along b, and the shear in a plane that contains the field. The hydrostatic coefficient, which is the polarisation that an equal pressure on all sides gives, is 0.1 pC/N in size. For a field along the polar axis, in whichever sense gives the larger result, the least of the three principal strain coefficients is −0.5 pC/N. That is no further from zero than its error of 0.8 pC/N, so its sign isn't settled."]}, "run_times": {"this_property": ["r²SCAN DFPT Γ-point phonons, permittivity and Born charges with their ground state (20 atoms, 36 k-points, further k-points of its own for the field's response): 96 s on 16 vCPUs (Intel Xeon).", "r²SCAN single point with Berry-phase polarisation, 7 runs (20 atoms, 75 k-points): 44 to 62 s each on 4 vCPUs (Intel Xeon), summing to 6.6 min.", "Together these used 52 vCPU-minutes."]}}